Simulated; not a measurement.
{"formula": "CaGaTaO5", "space_group": "C2/c", "property": "Seebeck coefficient against doping and temperature", "of": {"carriers": "holes"}, "method": {"name": "Boltzmann equation at a constant relaxation time, on r²SCAN's bands with spin–orbit coupling", "program": "The DFT code and BoltzTraP2 26.3.1", "known_error": "In our only tests with gaps over 1 eV in r²SCAN, on three oxides and TiCoSb, whose gaps reach 2.2 eV, it fell short of all 14 measured coefficients, typically by a third."}, "notes": ["BoltzTraP2 interpolated the bands from 255 k-points that symmetry leaves distinct, and misses further points near the edges by about 1 meV.", "Each mass is that of one parabolic band with as many holes and the same conductivity or Seebeck coefficient.", "The values without an axis are for grains of all orientations side by side. In so low a symmetry the axes are the conductivity's principal ones, which are found anew at each doping and temperature.", "While one sign of carrier conducts, the coefficient depends on how the relaxation time changes with energy, and not on its length. The second set of values has scattering in proportion to the density of states, which in doped crystals missed measurements by more, nearly always falling short, and sometimes had the wrong sign.", "Doping only moves the Fermi level in the static crystal's bands, which is crude at 10²¹ per cm³. Phonon drag and polarons are left out, and whether the crystal can be so doped or so heated isn't calculated.", "The remaining notes are on the crystal's structure and ground state.", "In a wide-gap oxide of Ti, V, Nb, Ta, Mo or W, the gap in r²SCAN is typically 0 to 15% below the measured edge of absorption, by our tests."], "caution": "Some of these results are doubtful; see the notes after them.", "values": {"net_doping_per_cm3": [1e+18, 1e+19, 1e+20, 1e+21], "seebeck_coefficient_microvolt_per_K": {"300 K": [696, 498, 302, 126], "600 K": [776, 578, 380, 187], "900 K": [814, 616, 418, 222]}, "seebeck_coefficient_with_scattering_by_density_of_states_microvolt_per_K": {"300 K": [639, 441, 249, 88], "600 K": [731, 533, 336, 150], "900 K": [777, 578, 380, 187]}, "seebeck_coefficient_by_axis_microvolt_per_K": {"best conducting": {"300 K": [700, 502, 306, 129], "600 K": [777, 579, 381, 187], "900 K": [809, 611, 412, 214]}, "second": {"300 K": [688, 490, 296, 126], "600 K": [781, 583, 385, 196], "900 K": [826, 628, 430, 235]}, "third": {"300 K": [695, 496, 300, 112], "600 K": [760, 562, 364, 168], "900 K": [813, 615, 417, 224]}}, "conductivity_over_relaxation_time_1e18_per_ohm_m_s": {"300 K": [0.0094, 0.094, 0.93, 8.6], "600 K": [0.008, 0.08, 0.79, 7.4], "900 K": [0.0067, 0.067, 0.66, 6.3]}, "conductivity_over_relaxation_time_by_axis_1e18_per_ohm_m_s": {"best conducting": {"300 K": [0.016, 0.16, 1.6, 15], "600 K": [0.014, 0.14, 1.4, 13], "900 K": [0.012, 0.12, 1.2, 11]}, "second": {"300 K": [0.0082, 0.082, 0.8, 7.1], "600 K": [0.0068, 0.068, 0.67, 6.4], "900 K": [0.0059, 0.059, 0.59, 5.7]}, "third": {"300 K": [0.0041, 0.041, 0.41, 3.7], "600 K": [0.0032, 0.032, 0.31, 2.8], "900 K": [0.0025, 0.025, 0.25, 2.3]}}, "fermi_level_below_the_valence_band_top_eV": {"300 K": [-0.15, -0.09, -0.02, 0.06], "600 K": [-0.35, -0.23, -0.11, 0.03], "900 K": [-0.57, -0.39, -0.21, -0.02]}, "conductivity_mass_in_electron_masses": {"300 K": [3.0, 3.0, 3.0, 3.3], "600 K": [3.5, 3.5, 3.6, 3.8], "900 K": [4.2, 4.2, 4.2, 4.5]}, "seebeck_mass_in_electron_masses": {"300 K": [4.8, 4.8, 4.8, 4.8], "600 K": [4.5, 4.5, 4.4, 4.3], "900 K": [4.0, 4.0, 4.0, 3.8]}, "highest_power_factor_over_relaxation_time_1e10_W_per_m_K2_s": {"300 K": 14, "600 K": 26, "900 K": 31}, "doping_at_that_power_factor_per_cm3": {"300 K": 7e+20, "600 K": 1e+21, "900 K": 1e+21}, "seebeck_coefficient_at_that_power_factor_microvolt_per_K": {"300 K": 150, "600 K": 187, "900 K": 222}, "gap_of_these_bands_eV": 4.18}, "structure": {"cell": {"a": 6.757, "b": 9.067, "c": 7.418, "beta": 114.16}, "sites": [["Ca", "4e", 0, 0.3301, 0.25], ["Ga", "4e", 0, 0.6839, 0.25], ["Ta", "4a", 0, 0, 0], ["O", "4e", 0, 0.0715, 0.25], ["O", "8f", 0.1056, 0.2021, 0.6054], ["O", "8f", 0.1934, 0.4467, 0.9189]], "relaxed_in": "r²SCAN", "starting_structure": "a calculated one from the Alexandria database"}, "ground_state": {"method": "r²SCAN", "program": "dft", "energy_above_hull_meV_per_atom": 6, "magnetic_order": "none"}, "notes_on_the_results": {"notes": ["The bands have a gap of 4.18 eV, against a gap of 4.22 eV without spin–orbit coupling.", "Within 0.3 eV of their top, the valence bands have maxima at a point near k = (0.29, 0.01, −0.2) (2 valleys), at a point near k = (0.49, 0.01, −0.48) (2 valleys, 0.16 eV lower), at Γ (one valley, 0.22 eV lower) and at Γ (one valley, 0.30 eV lower). Here k is in the reciprocal axes of the conventional cell. Valleys with a barrier of under 15 meV between them count as one.", "The highest power factor is sought among the dopings of 10¹⁷ to 10²¹ per cm³ that give the coefficient the carriers' own sign, and leave the Fermi level within 0.5 eV of the gap. At 600 and 900 K it is still rising at one of those limits."]}, "run_times": {"this_property": ["r²SCAN+SOC single point with band energies, 3 runs (16 atoms, 45 k-points): from 12 s (bands at 5 k-points) to 72 s (bands at 222 k-points) on 16 vCPUs (AMD EPYC), summing to 1.9 min.", "BoltzTraP2, band interpolation and Boltzmann transport (16 atoms, 16 bands, 255 irreducible k-points): 9 s on 4 vCPUs (AMD EPYC).", "BoltzTraP2, band interpolation and search for valleys (16 atoms, 16 bands, 255 irreducible k-points): 3 s on 4 vCPUs (AMD EPYC).", "Together these used 31 vCPU-minutes."]}}